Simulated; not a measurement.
{"formula": "BaMn3(PO4)3", "space_group": "Imma", "property": "Bader charges", "method": {"name": "r²SCAN+U (U = 1.7 eV on Mn), with Bader's analysis of the density", "program": "our DFT code", "known_error": "In our tests on over 100 crystals, our DFT code's and VASP's mean charges of an element differed by 0.01 e in the median, and by about 0.3 e at most, in perchlorates, where our DFT code's match a calculation with all the electrons."}, "notes": ["Sites are numbered by element in the order of the structure's list, and are given only where an element's atoms differ by 0.05 e or more.", "A Bader charge is not an oxidation state: in a salt it's usually smaller, and in an alloy it also counts how the atoms share the space.", "Our own script averages the atoms' charges, and gives any maximum of the density on a bond between two like atoms of a non-metal or metalloid to those atoms.", "The remaining notes are on the crystal's structure and ground state.", "In our tests on oxides of divalent Mn or Ni, the gap in r²SCAN with a U was mostly too narrow, by up to 1.8 eV.", "r²SCAN+U can choose the wrong magnetic order, or give one to a crystal that really has none."], "caution": "The crystal's structure or ground state is in some doubt; see the notes after the results.", "structure": {"cell": {"a": 10.407, "b": 14.005, "c": 6.729}, "sites": [["Ba", "4e", 0, 0.25, 0.3871], ["Mn", "4a", 0, 0, 0], ["Mn", "8g", 0.25, 0.6322, 0.25], ["P", "4e", 0, 0.25, 0.8995], ["P", "8g", 0.25, 0.0707, 0.25], ["O", "8h", 0, 0.1598, 0.0263], ["O", "8i", 0.1183, 0.25, 0.7581], ["O", "16j", 0.1381, 0.0018, 0.7999], ["O", "16j", 0.2113, 0.1304, 0.4287]], "relaxed_in": "r²SCAN+U (U = 1.7 eV on Mn)", "starting_structure": "a measured one from the Crystallography Open Database"}, "values": {"mean_charges_e": {"Ba": 1.69, "Mn": 1.72, "P": 3.86, "O": -1.54}, "charges_of_unlike_sites_e": {"Mn1": 1.91, "Mn2": 1.63, "O1": -1.57, "O2": -1.57, "O3": -1.48, "O4": -1.56}, "mean_basin_volumes_Å3": {"Ba": 24.6, "Mn": 9.5, "P": 2.8, "O": 15.0}}, "ground_state": {"method": "r²SCAN+U", "program": "our DFT code", "energy_above_hull_meV_per_atom": 0, "magnetic_order": "ferromagnetic", "kind_of_order_is_decided_in_this_method": false}, "notes_on_the_results": {"notes": ["The remaining notes are on the crystal's structure and ground state.", "The magnetic order is undecided, since the lowest states are too close to rank with confidence.", "The gap depends on the order: in r²SCAN+U and on the same k-points, another state, with opposed spins and no net moment, has a gap that is 0.09 eV wider."]}, "run_times": {"this_property": ["Our DFT code, r²SCAN+U single point with Bader charges (38 atoms, 96 k-points, spin-polarised): 77 s on 16 vCPUs (AMD EPYC)."]}}